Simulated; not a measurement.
{"material": "amorphous SiO₂/largely crystalline HfO₂ with an oxide layer of 50% Ce and 50% W", "family": "dipole layers between amorphous silica and largely crystalline hafnia", "design": {"dopant": "Ce", "codopant": "W", "share": 50}, "added_cations_1e14_per_cm2": {"Ce": 3.63, "W": 3.63}, "method": "Learned potentials made this structure. NEP89 quenched the two films, and PET-MAD relaxed them, and then, with every mass set to 25 u, melted the middle of the stack at 5000 K, held it at 3200 K for 4.5 ps, cooled it to 1400 K in 9 ps and then to 100 K, and relaxed it. r²SCAN at 500 eV (PAW, Γ point, dipole correction) then relaxed it for up to 12 steps, towards 0.12 eV/Å. Atoms tagged 0 stayed where the potentials put them, and those tagged 2 moved as one body. The undoped stacks' and crystalline oxides' values were calculated beforehand in the DFT code, with the same PAW files. A threshold shift is the vacuum step of a blank, which is the same stack with a layer of HfO₂, less this stack's.", "check_against_measurements": "This method missed its check: for six elements, differences between mean shifts were 0.32 V off, where 0.25 was allowed and predicting no change gives 0.44. That supports a large change's direction, and not its size. The other quantities are unchecked. No measured shift was compared for Ce. No measured shift was compared for W.", "limits": "There is no silicon channel, gate metal or fixed charge, and the layer was put at the interface by hand. The potentials have no explicit long-range electrostatics. PET-MAD's energies favour large dipoles more than r²SCAN's do, so it probably exaggerates differences between layers. The slab's free faces can set its gap. The melt's height is fixed by an assumed volume for each oxide, which the added thickness mostly repeats.", "note": "This is one small glass. Its step scatters from glass to glass by 0.6 to 1.2 V, depending on the layer, so only the mean of many is a prediction. A state's shares are as the DFT code divides it among the atoms, and another division would give other shares.", "zero_of_the_shifts": "The blank only adds HfO₂ to HfO₂, which should shift nothing, yet its vacuum step lies 0.26 ± 0.05 V from that of the stack with no layer, for an unknown cause. So the zero of these shifts is unsure by about that much, and those from the blank were mostly more negative than the measured ones.", "threshold_shift_of_all_cells_V": {"mean": -0.465, "standard_error": 0.059, "cells": 124, "mean_from_the_stack_with_no_layer": -0.196}, "r2SCAN": {"vacuum_step_hafnia_less_silica_eV": -1.612, "slab_gap_eV": 1.044, "highest_filled_state_shares": {"Si": 0.0, "O": 0.94, "Hf": 0.05, "Ce": 0.0, "W": 0.0}, "lowest_empty_state_shares": {"Si": 0.0, "O": 0.04, "Hf": 0.0, "Ce": 0.96, "W": 0.0}, "threshold_shift_V": 0.193, "largest_force_left_eV_per_angstrom": 0.052, "dopants": {"Ce": {"effective_coordination_number": 5.25, "oxygen_bond_angstrom": 2.266, "share_of_its_oxygens_on_Si": 0.19, "share_of_its_oxygens_on_Hf": 0.67}, "W": {"effective_coordination_number": 4.66, "oxygen_bond_angstrom": 1.841, "share_of_its_oxygens_on_Si": 0.05, "share_of_its_oxygens_on_Hf": 0.8}}, "Si_O_Si_bridges": 45, "oxygens_on_one_Si": 6, "O_O_bonds": 0}, "structure_from_the_learned_potentials": {"cell_angstrom": [10.5, 10.5, 30.0], "elements": "Si O O Si Si Si Si O O Si Si O Si O O O O O O Si O O Si O O O O Si O Si O Si O O O O O O Si O O O Si O Si O Si Si O Si O Si Si O O Si O O O O O O O Si O Si O O O O O O O O O Hf Hf Hf O O O Hf O Hf O Hf O Hf Hf Hf O O O Hf O O Hf Hf O O Hf Hf O O O Hf O O Hf O O Hf O O O O O Hf Hf O O Hf O O Hf O O Hf Hf O O O O O O O O O O O Hf O O O Ce O O O Ce Ce W O O O Ce O O O O O O O O O O O O O W O W W", "tags": "0001100000110101011101100110010111110111010011111000110111100100101010101212122222122221221121121121212111221112112121221122122221112112112111221111111111111111111111111111", "positions_angstrom": [[0.76, 0.581, 5.826], [4.452, 4.374, 7.992], [8.65, 3.185, 6.715], [0.712, 1.373, 12.417], [10.042, 5.272, 10.167], [4.683, 7.5, 6.525], [5.706, 1.906, 5.918], [0.191, 9.733, 6.532], [2.17, 0.05, 5.173], [8.631, 1.666, 6.126], [7.231, 5.947, 10.615], [2.793, 5.775, 9.34], [9.533, 9.768, 7.675], [7.126, 5.4, 14.834], [4.379, 6.017, 5.912], [0.326, 4.394, 11.273], [1.183, 1.844, 6.751], [1.14, 0.399, 13.604], [8.785, 5.857, 10.989], [6.778, 0.239, 10.445], [5.341, 3.475, 5.654], [4.523, 7.245, 10.504], [7.134, 3.057, 11.495], [3.704, 10.429, 7.428], [3.813, 7.754, 7.881], [4.541, 5.479, 12.658], [0.338, 6.611, 9.777], [9.352, 4.511, 7.319], [2.787, 3.875, 6.015], [9.976, 3.989, 12.61], [4.206, 8.718, 5.535], [5.477, 1.062, 12.945], [10.266, 10.091, 9.077], [6.296, 2.492, 12.781], [9.94, 0.837, 11.551], [5.867, 10.255, 9.188], [7.197, 1.58, 5.376], [6.604, 6.843, 11.794], [3.276, 4.259, 9.137], [6.639, 4.41, 10.709], [8.646, 0.603, 7.368], [1.78, 1.715, 11.259], [1.56, 3.396, 6.962], [2.054, 3.38, 8.508], [3.378, 7.285, 9.38], [0.31, 2.733, 13.253], [0.965, 7.689, 10.828], [3.335, 2.01, 10.993], [2.228, 8.262, 9.986], [7.62, 7.162, 7.674], [9.89, 1.242, 5.133], [4.726, 0.668, 8.458], [4.996, 6.902, 12.023], [5.569, 0.316, 14.362], [8.622, 8.436, 7.671], [9.682, 10.066, 10.589], [7.11, 6.659, 9.147], [3.839, 1.216, 9.676], [6.02, 10.493, 11.837], [9.582, 4.357, 8.915], [0.354, 4.46, 6.683], [10.41, 8.813, 11.264], [4.675, 0.869, 5.198], [4.265, 4.461, 6.367], [8.1, 9.829, 10.432], [3.661, 10.243, 5.803], [3.632, 3.56, 10.555], [8.454, 5.859, 7.09], [1.357, 7.07, 12.28], [5.608, 1.663, 7.535], [7.145, 1.842, 10.392], [6.298, 7.531, 6.787], [10.038, 5.081, 21.259], [6.513, 1.592, 24.865], [4.912, 8.639, 21.105], [5.074, 1.59, 23.339], [4.06, 5.03, 14.51], [10.33, 5.086, 23.335], [6.187, 10.339, 23.052], [8.957, 5.084, 24.803], [3.661, 6.846, 22.86], [10.325, 1.59, 23.336], [8.562, 3.396, 12.148], [5.072, 8.592, 23.345], [3.659, 10.344, 22.857], [7.66, 10.339, 24.437], [8.919, 3.33, 22.852], [3.52, 6.826, 20.793], [7.663, 6.838, 24.438], [7.663, 3.335, 24.435], [1.566, 8.61, 14.822], [6.993, 10.143, 19.092], [3.701, 8.596, 24.817], [8.614, 6.806, 15.391], [2.813, 3.47, 14.902], [8.913, 6.84, 22.853], [8.393, 0.322, 20.326], [3.288, 10.232, 20.867], [1.261, 8.591, 24.864], [2.174, 5.473, 20.421], [2.41, 6.84, 24.442], [4.315, 5.193, 17.68], [6.196, 3.338, 23.044], [4.906, 5.171, 21.295], [2.167, 4.806, 17.564], [8.366, 6.38, 20.786], [0.946, 3.338, 23.044], [6.518, 5.086, 24.865], [5.581, 3.342, 20.602], [2.991, 1.711, 17.962], [2.349, 8.486, 20.879], [2.412, 3.338, 24.438], [7.113, 8.153, 15.279], [1.842, 0.884, 20.266], [0.939, 6.84, 23.051], [9.116, 0.938, 18.576], [0.937, 10.341, 23.051], [5.694, 8.58, 19.152], [2.408, 10.341, 24.441], [8.953, 8.59, 24.808], [10.337, 3.587, 19.113], [9.069, 3.343, 20.726], [3.703, 1.591, 24.813], [3.668, 3.337, 22.856], [0.855, 5.373, 19.062], [6.188, 6.841, 23.054], [1.266, 5.088, 24.864], [10.324, 8.591, 23.337], [5.079, 5.088, 23.34], [9.33, 0.007, 15.646], [6.455, 5.282, 17.784], [4.79, 1.567, 21.222], [8.909, 10.341, 22.85], [0.778, 1.899, 16.373], [1.282, 7.336, 18.347], [6.513, 8.589, 24.867], [0.23, 6.45, 15.775], [4.415, 6.885, 18.917], [1.26, 1.594, 24.866], [8.783, 5.118, 16.674], [0.848, 0.067, 15.518], [4.309, 6.495, 15.877], [3.706, 5.089, 24.809], [8.953, 1.585, 24.81], [1.023, 4.068, 15.521], [7.176, 7.642, 20.009], [9.646, 6.594, 19.256], [9.754, 9.131, 20.01], [0.786, 1.566, 18.68], [5.09, 8.628, 15.038], [10.329, 8.375, 18.429], [4.669, 3.712, 18.956], [10.014, 5.034, 13.83], [4.088, 10.031, 19.022], [7.657, 0.333, 16.783], [7.402, 2.115, 20.51], [0.694, 9.82, 17.64], [7.463, 4.65, 20.57], [5.564, 1.417, 17.09], [5.159, 4.072, 16.019], [9.063, 8.148, 17.173], [2.16, 5.787, 14.358], [4.566, 8.036, 13.084], [9.619, 7.666, 13.856], [9.939, 1.566, 21.135], [4.014, 1.541, 12.381], [3.161, 10.36, 15.978], [7.672, 2.65, 16.373], [4.11, 0.48, 17.386], [5.474, 9.294, 17.141], [0.858, 7.15, 14.141], [7.114, 4.361, 16.359]]}, "structure_after_r2SCAN": {"cell_angstrom": [10.5, 10.5, 30.0], "elements": "Si O O Si Si Si Si O O Si Si O Si O O O O O O Si O O Si O O O O Si O Si O Si O O O O O O Si O O O Si O Si O Si Si O Si O Si Si O O Si O O O O O O O Si O Si O O O O O O O O O Hf Hf Hf O O O Hf O Hf O Hf O Hf Hf Hf O O O Hf O O Hf Hf O O Hf Hf O O O Hf O O Hf O O Hf O O O O O Hf Hf O O Hf O O Hf O O Hf Hf O O O O O O O O O O O Hf O O O Ce O O O Ce Ce W O O O Ce O O O O O O O O O O O O O W O W W", "tags": "0001100000110101011101100110010111110111010011111000110111100100101010101212122222122221221121121121212111221112112121221122122221112112112111221111111111111111111111111111", "positions_angstrom": [[0.76, 0.581, 5.826], [4.452, 4.374, 7.992], [8.65, 3.185, 6.715], [0.715, 1.381, 12.318], [10.069, 5.313, 10.113], [4.683, 7.5, 6.525], [5.706, 1.906, 5.918], [0.191, 9.733, 6.532], [2.17, 0.05, 5.173], [8.631, 1.666, 6.126], [7.278, 5.992, 10.616], [2.806, 5.786, 9.375], [9.533, 9.768, 7.675], [6.996, 5.647, 14.753], [4.379, 6.017, 5.912], [0.395, 4.408, 11.164], [1.183, 1.844, 6.751], [1.124, 0.378, 13.479], [8.834, 5.879, 10.99], [6.787, 0.276, 10.424], [5.341, 3.475, 5.654], [4.601, 7.332, 10.402], [7.159, 3.102, 11.429], [3.704, 10.429, 7.428], [3.813, 7.754, 7.881], [4.49, 5.622, 12.534], [0.319, 6.669, 9.694], [9.352, 4.511, 7.319], [2.787, 3.875, 6.015], [10.028, 3.999, 12.475], [4.206, 8.718, 5.535], [5.529, 1.147, 12.928], [10.299, 10.084, 9.055], [6.319, 2.581, 12.732], [9.935, 0.884, 11.455], [5.853, 10.256, 9.203], [7.197, 1.58, 5.376], [6.643, 6.907, 11.779], [3.276, 4.267, 9.136], [6.665, 4.469, 10.684], [8.646, 0.603, 7.368], [1.809, 1.729, 11.203], [1.56, 3.396, 6.962], [2.054, 3.38, 8.508], [3.376, 7.302, 9.371], [0.319, 2.736, 13.154], [0.938, 7.708, 10.795], [3.365, 2.027, 10.979], [2.241, 8.272, 10.016], [7.62, 7.162, 7.674], [9.89, 1.242, 5.133], [4.726, 0.668, 8.458], [5.031, 7.021, 11.928], [5.659, 0.462, 14.382], [8.622, 8.436, 7.671], [9.68, 10.081, 10.545], [7.144, 6.69, 9.154], [3.854, 1.236, 9.666], [6.097, 10.559, 11.859], [9.582, 4.357, 8.915], [0.354, 4.46, 6.683], [10.397, 8.841, 11.25], [4.675, 0.869, 5.198], [4.265, 4.461, 6.367], [8.102, 9.86, 10.381], [3.661, 10.243, 5.803], [3.66, 3.576, 10.553], [8.454, 5.859, 7.09], [1.245, 7.032, 12.24], [5.608, 1.663, 7.535], [7.13, 1.883, 10.338], [6.298, 7.531, 6.787], [9.734, 5.206, 21.052], [6.167, 1.729, 24.648], [4.591, 8.767, 20.908], [4.728, 1.728, 23.122], [3.952, 5.143, 14.346], [9.984, 5.223, 23.118], [5.841, 10.476, 22.835], [8.611, 5.222, 24.586], [3.315, 6.983, 22.643], [9.979, 1.727, 23.119], [8.609, 3.406, 12.046], [4.726, 8.729, 23.128], [3.313, 10.481, 22.64], [7.314, 10.476, 24.22], [8.573, 3.467, 22.635], [3.215, 6.934, 20.572], [7.317, 6.975, 24.22], [7.317, 3.472, 24.218], [1.323, 8.596, 14.751], [6.751, 10.239, 18.828], [3.355, 8.733, 24.6], [8.401, 7.061, 15.394], [2.785, 3.511, 14.64], [8.567, 6.977, 22.636], [8.12, 0.456, 20.056], [2.962, 10.351, 20.659], [0.915, 8.728, 24.647], [1.869, 5.593, 20.152], [2.064, 6.977, 24.225], [4.133, 5.311, 17.53], [5.85, 3.476, 22.827], [4.582, 5.305, 21.076], [1.967, 4.879, 17.324], [8.109, 6.526, 20.577], [0.6, 3.475, 22.827], [6.172, 5.224, 24.648], [5.314, 3.468, 20.405], [2.761, 1.873, 17.743], [2.031, 8.612, 20.587], [2.066, 3.475, 24.221], [6.996, 8.499, 15.345], [1.576, 1.072, 20.082], [0.593, 6.977, 22.834], [8.884, 1.004, 18.301], [0.591, 10.478, 22.834], [5.416, 8.723, 18.999], [2.062, 10.478, 24.224], [8.607, 8.727, 24.59], [10.054, 3.732, 18.854], [8.776, 3.492, 20.498], [3.357, 1.728, 24.596], [3.322, 3.474, 22.639], [0.598, 5.513, 18.757], [5.842, 6.978, 22.837], [0.92, 5.225, 24.647], [9.978, 8.728, 23.12], [4.733, 5.225, 23.123], [9.216, 0.093, 15.441], [6.217, 5.371, 17.698], [4.511, 1.714, 21.021], [8.563, 10.478, 22.633], [0.641, 1.949, 16.171], [1.103, 7.46, 18.117], [6.167, 8.726, 24.65], [-0.002, 6.464, 15.7], [4.172, 7.012, 18.727], [0.914, 1.731, 24.649], [8.531, 5.369, 16.7], [0.758, 0.078, 15.375], [4.215, 6.643, 15.71], [3.36, 5.226, 24.592], [8.607, 1.722, 24.593], [0.988, 4.033, 15.344], [6.916, 7.823, 19.862], [9.467, 6.804, 19.113], [9.561, 9.316, 19.909], [0.514, 1.715, 18.479], [4.857, 8.725, 14.948], [10.205, 8.562, 18.346], [4.388, 3.808, 18.766], [10.102, 5.061, 13.67], [3.863, 10.238, 18.86], [7.449, 0.401, 16.439], [7.125, 2.258, 20.212], [0.606, 9.98, 17.532], [7.176, 4.814, 20.376], [5.388, 1.539, 16.944], [5.034, 4.217, 15.856], [8.953, 8.385, 17.082], [2.07, 5.878, 14.369], [4.578, 8.189, 12.945], [9.4, 7.663, 13.758], [9.639, 1.717, 20.886], [4.045, 1.554, 12.369], [2.986, 10.497, 15.771], [7.541, 2.826, 16.187], [3.902, 0.651, 17.213], [5.131, 9.408, 16.986], [0.632, 7.108, 14.07], [6.962, 4.531, 16.246]]}, "run_times": ["melt and quench of 2 cells with the learned potential PET-MAD, 64 runs (172 atoms): 3,196 to 5,453 s each on 4 vCPUs (AMD EPYC).", "r²SCAN relaxation, 128 runs (172 atoms): 432 to 8,788 s each on 16 vCPUs (AMD EPYC, Intel Xeon).", "HSE06 single point, 4 runs (172 atoms): 599 to 1,943 s each on 16 vCPUs (AMD EPYC, Intel Xeon)."]}